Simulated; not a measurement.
{"formula": "Ni2FeO2(BO3)", "space_group": "Pbam", "property": "surface energy and band edges", "of": {"face": "(1 1 1)", "termination": "FeO (out of FeO2B), with O at 0.18 Å, OB (out of FeO2B) at 0.56 Å and Ni2O4 at 0.90 Å beneath it as cut"}, "method": {"name": "r²SCAN+U (U = 2.4 eV on Ni and 2.5 eV on Fe) on a slab, with HSE06 for the band edges that are marked so", "program": "dft", "known_error": "Magnets with a gap are untested, and on ten faces of other crystals ionisation energies were on average 0.8 eV too low in r²SCAN and 0.4 eV off in HSE06, and up to 1.7 and 1.1 too low. No slab in those tests had a U."}, "notes": ["The slab was started in the crystal's magnetic order, and no other was tried at the face.", "The band edges are the crystal's own, and leave out the face's states in the gap.", "The moments are sizes, for each element's outermost atoms, however deep those lie. Each is within a sphere whose radius is about 0.4 of its atom's shortest bond, so a change in that bond at the face changes the value by that alone.", "The cut isn't flat, but goes round some atoms.", "The cut breaks 13.1 Ni–O (2.07 to 2.13 Å) and 8.2 Fe–O (1.97 to 2.09 Å) bonds per nm², for the two new faces together.", "With a U, the d or f electrons at a face may have several states, and no other was sought.", "The slab is bare and stoichiometric. A learned potential (PET-OMat) chose its cut and starting positions, from which r²SCAN+U relaxed it, with its middle held. A reconstruction may have been missed.", "The remaining notes are on the crystal's structure and ground state.", "In our tests on oxides, the gap in r²SCAN with a U missed measured ones by 0.5 eV on average, and was about as often too wide as too narrow.", "r²SCAN+U can choose the wrong magnetic order, or give one to a crystal that really has none."], "structure": {"cell": {"a": 9.234, "b": 12.253, "c": 3.001}, "sites": [["Ni", "2a", 0, 0, 0], ["Ni", "2d", 0, 0.5, 0.5], ["Ni", "4g", -0.0004, 0.2827, 0], ["Fe", "4h", 0.2385, 0.8857, 0.5], ["B", "4h", 0.2264, 0.14, 0.5], ["O", "4g", 0.1063, 0.8558, 0], ["O", "4g", 0.1168, 0.4235, 0], ["O", "4h", 0.1247, 0.641, 0.5], ["O", "4h", 0.1513, 0.2376, 0.5], ["O", "4h", 0.1502, 0.0426, 0.5]], "relaxed_in": "r²SCAN+U (U = 2.4 eV on Ni and 2.5 eV on Fe)", "starting_structure": "a measured one from the Crystallography Open Database", "slab": {"atoms": 216, "thickness_A": 16.7, "surface_cell": {"a": 9.71, "b": 12.61, "gamma": 85.8}}}, "values": {"surface_energy_J_per_m2": 1.36, "ionisation_energy_eV": 5.66, "electron_affinity_eV": 3.82, "ionisation_energy_hse06_eV": 6.28, "electron_affinity_hse06_eV": 3.51, "gap_at_face_eV": 0.9, "filled_surface_states_above_valence_top_eV": 0.16, "empty_surface_states_below_conduction_bottom_eV": 0.79, "tensile_surface_stress_averaged_over_directions_N_per_m": 0.5, "outer_atoms_move_out_from_slab_middle_A": {"O": 0.02, "Fe": -0.31}, "moment_within_spheres_of_topmost_atoms_μB": {"Fe": 3.57, "Ni": 1.59}, "their_moment_within_spheres_in_the_crystal_μB": {"Fe": 3.96, "Ni": 1.66}}, "ground_state": {"method": "r²SCAN+U", "program": "dft", "energy_above_hull_meV_per_atom": 0, "magnetic_order": "ferrimagnetic"}, "run_times": {"this_property": ["The learned potential PET-OMat, first guess at the structure, which DFT may not use (36 atoms): 13 s on 4 vCPUs (AMD EPYC).", "The learned potential PET-OMat, screening and relaxations of candidate slabs, 6 runs: from 9 s (at most 96 atoms) to 12 min (at most 200 atoms, 9 faces) on 16 vCPUs, summing to 23 min.", "r²SCAN+U single point, 6 runs (spin-polarised, cell with vacuum): from 37 s (144 atoms, 2 k-points) to 16 min (216 atoms, 9 k-points) on 16 vCPUs, summing to 40 min.", "r²SCAN+U single point (252 atoms, 25 k-points, spin-polarised, cell with vacuum): 26 min on 32 vCPUs (AMD EPYC).", "r²SCAN+U single point, 3 runs (36 atoms, spin-polarised): from 60 s (40 k-points) to 2.9 min (117 k-points) on 4 vCPUs, summing to 5.0 min.", "r²SCAN+U single point, 4 runs (spin-polarised): from 2.7 min (36 atoms, 650 k-points) to 6.5 min (180 atoms, 4 k-points, cell with vacuum) on 16 vCPUs (AMD EPYC), summing to 18 min.", "r²SCAN+U relaxation in a fixed cell, 2 runs (4 k-points, spin-polarised, cell with vacuum, 5 steps): 4.3 min (180 atoms) and 5.1 min (144 atoms) on 16 vCPUs (Intel Xeon 6975P-C).", "r²SCAN+U relaxation in a fixed cell (144 atoms, 4 k-points, spin-polarised, cell with vacuum, 8 steps): 21 s on one H100 GPU.", "r²SCAN+U relaxation in a fixed cell, 3 runs (spin-polarised, cell with vacuum, 5 steps): from 5.4 min (216 atoms, 4 k-points) to 9.2 min (252 atoms, 4 k-points) on 16 vCPUs (AMD EPYC), summing to 24 min.", "r²SCAN+U single point with band energies, 3 runs (spin-polarised, cell with vacuum): from 10 min (216 atoms, 6 k-points, bands at 12 k-points) to 21 min (252 atoms, 4 k-points, bands at 12 k-points) on 16 vCPUs (AMD EPYC), summing to 46 min.", "r²SCAN+U single point with band energies (36 atoms, 24 k-points, bands at 1 k-point, spin-polarised): 32 s on 4 vCPUs (AMD EPYC).", "HSE06 single point with band energies (36 atoms, 24 k-points, bands at 2 k-points, spin-polarised): 70 s on 16 vCPUs (AMD EPYC).", "HSE06 single point (144 atoms, 4 k-points, spin-polarised, cell with vacuum): 17 min on 32 vCPUs (Intel Xeon).", "HSE06 single point (144 atoms, 2 k-points, spin-polarised, cell with vacuum): 9.4 min on 16 vCPUs (AMD EPYC).", "Together these used 68 vCPU-hours and 21 s of an H100.", "These runs were for 4 cuts of its faces together."]}}